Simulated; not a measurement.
{"material": "amorphous Zr₆₃Ta₂₀La₁₇ oxide", "family": "amorphous high-κ oxides", "design": {"base": "Zr", "second": "La", "second_percent": 17, "third": "Ta", "third_percent": 20, "fourth": null, "fourth_percent": 0, "nitrogen": 0}, "nominal_atomic_percent": {"La": 5.64, "O": 66.83, "Ta": 6.63, "Zr": 20.9}, "method": "The learned potential PET-MAD-S 1.6 cooled 6 melts of about 98 atoms (starting temperature 3800 to 4200 K) at 83 to 92 K/ps, with its pressure corrected to DFT's, to 45% of their starting temperature, and then to 300 K in a few ps. r²SCAN+rVV10 then relaxed each glass's atoms and volume at 0 K. Springs kept the hot anions from pairing. So fast a quench leaves more disorder than a real glass has, and the composition may really crystallise or unmix. VASP then calculated the cells in r²SCAN+rVV10 at one k-point, without spin. A learned potential proposes how the ions follow a strain or a field, and directions in which it slides are pinned. That can leave one cell's modulus a fifth too high. The moduli are Voigt's averages, an upper bound. Neighbours are counted within 1.32 times the cation's usual distance to its three nearest anions, and their means are over the cations. The mean bond length averages each kind of bond's median. The formation energy is from the elements' crystals and molecules, with no correction. The electrons' responses are plain r²SCAN's. The spectrum is of independent electrons on a finer mesh, with the empty bands raised by HSE06's shift. Tauc's line is fitted where α is 30,000 to 200,000 per cm, and no gap is given where it ends well below the cells' lowest transitions. The index is at 633 nm, from ε∞ in a finite field, with that spectrum's dispersion.", "check_against_measurements": {"summary": "Against measurements on dense films and bulk glasses of oxides and oxynitrides, this method's mean error, and its root-mean-square error in a change, were: density 1% low and 5% (45 cases); Young's modulus 18% low and 21% (29 cases); index 1% high and 3% (34 cases); dielectric constant κ 3% low and 37% (76 cases); Tauc gap 13% low and 23% (31 cases, and 1 with no value). Over amorphous materials of all sorts, they were 1% high and 2% for 50 bond lengths, and 1% high and 13% for 53 coordination numbers. No formation energy or thermal conductivity was compared.", "properties": {"density": {"bar": "met", "least_change_taken_as_resolved": "12%"}, "Young's modulus": {"bar": "missed, with an error in a change of 21% (23% among films), against a bar of 11% and 64% for predicting no change", "least_change_taken_as_resolved": "26%"}, "refractive index": {"bar": "missed, with an error in a change of 4.1% among films, against a bar of 3.5% and 19% for predicting no change", "least_change_taken_as_resolved": "7%"}, "dielectric constant κ": {"bar": "missed, with an error in a change of 37% (45% among films), against a bar of 15% and 90% for predicting no change", "least_change_taken_as_resolved": "57%"}, "Tauc gap": {"bar": "missed, with an error in a change of 23%, against a bar of 9% and 39% for predicting no change", "least_change_taken_as_resolved": "26%"}, "mean bond length": {"bar": "missed, with an error in a change of 2.7% among films, against a bar of 2% and 22% for predicting no change", "least_change_taken_as_resolved": "4%"}, "mean coordination number": {"bar": "missed, with an error in a change of 13% (15% among films), against a bar of 10% and 69% for predicting no change", "least_change_taken_as_resolved": "17%"}}}, "known_limit": "In the comparison with measurements, five of nine films with much La or Zr had a calculated κ of 1.6 to 1.8 times the measured one, though two of LaLuO₃ had a third too little. So a rise in κ that comes from adding either may not be real.", "density_g_per_cm3": {"mean": 6.183, "standard_error": 0.07, "cells": 6}, "youngs_modulus_gpa": {"mean": 118.629, "standard_error": 6.878, "cells": 6}, "refractive_index": {"mean": 2.124, "standard_error": 0.009, "cells": 4}, "static_dielectric_constant": {"mean": 20.853, "standard_error": 0.597, "cells": 4}, "tauc_gap_ev": {"mean": 5.085, "standard_error": 0.042, "cells": 4}, "mean_coordination": {"mean": 6.541, "standard_error": 0.051, "cells": 6}, "mean_bond_length_angstrom": {"mean": 2.183, "standard_error": 0.007, "cells": 6}, "formation_energy_ev_per_atom": {"mean": -3.566, "standard_error": 0.009, "cells": 6}, "neighbours": {"La": {"O": {"number": 7.727, "median_distance_angstrom": 2.524}}, "O": {"La": {"number": 0.646, "median_distance_angstrom": 2.524}, "Ta": {"number": 0.565, "median_distance_angstrom": 1.978}, "Zr": {"number": 2.035, "median_distance_angstrom": 2.131}}, "Ta": {"O": {"number": 5.718, "median_distance_angstrom": 1.978}}, "Zr": {"O": {"number": 6.484, "median_distance_angstrom": 2.131}}}, "spectrum": {"note": "Near and below the gap it includes the defect states that so fast a quench leaves.", "photon_energy_ev": [4.1, 4.6, 5.1, 5.6, 6.1, 6.6, 7.1, 7.6, 8.1], "epsilon_2": [0.0, 0.0, 0.035, 0.559, 1.986, 3.798, 5.246, 5.664, 5.508]}, "notes_on_the_results": {"remarks": ["HSE06's highest filled and lowest empty levels at Γ, which may be a defect's, lie 4.97, 5.06, 4.87, 5.17 eV apart in the cells. It puts the six levels on each side of the gap 1.10 eV further apart, on average, than r²SCAN does.", "Tauc's line is fitted to the cells' mean r²SCAN spectrum of independent electrons, raised by that much, where α is 30,000 to 200,000 cm⁻¹. α first reaches 10,000 cm⁻¹ at 5.25 eV and 100,000 cm⁻¹ at 5.80 eV.", "The cells' own indices are 2.120, 2.128, 2.144, 2.103, and those cells' mean density is 6.086 g/cm³."]}, "run_times": ["melt and quench on the learned potential PET-MAD-S 1.6 (with VASP's single points, to correct its pressure), 6 runs (96 to 100 atoms): 5,018 to 6,897 s each on 4 vCPUs (AMD EPYC).", "r²SCAN+rVV10 relaxation in VASP, 6 runs (96 to 100 atoms): 284 to 1,498 s each on 16 vCPUs (AMD EPYC, Intel Xeon).", "r²SCAN response to a field in VASP, 4 runs (96 to 100 atoms): 1,587 to 4,042 s each on 16 vCPUs (AMD EPYC, Intel Xeon).", "r²SCAN+rVV10 force constants in VASP, 4 runs (96 to 100 atoms): 604 to 1,046 s each on 16 vCPUs (AMD EPYC, Intel Xeon).", "r²SCAN+rVV10 elastic constants in VASP, 6 runs (96 to 100 atoms): 817 to 1,420 s each on 16 vCPUs (AMD EPYC, Intel Xeon).", "HSE06 levels in VASP, 4 runs (96 to 100 atoms): 390 to 499 s each on 16 vCPUs (AMD EPYC).", "r²SCAN optical spectrum in VASP, 4 runs (96 to 100 atoms): 930 to 1,309 s each on 16 vCPUs (AMD EPYC)."]}